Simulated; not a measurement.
{"formula": "Sb2Te3", "space_group": "R-3m", "property": "point defect", "of": {"defect": "Zr on Sb's site"}, "method": {"name": "HSE06 supercell at one k-point, with the atoms relaxed from where r²SCAN+rVV10 left them after a search in PBEsol, and corrected for its size, with r²SCAN+rVV10's changes of energy in a larger supercell of 95 atoms", "program": "VASP 6.6.1, with our DFT code for the band gap and the permittivities, and pydefect 0.10.1 for the correction", "known_error": "Twenty donors' levels were 0.13 eV from measured ones on average, but the eight deeper than 0.1 eV were 0.3 off and the worst 1.2; those tests had no larger supercell and no relaxation in the hybrid."}, "notes": ["Where Zr has a partly filled d or f shell, its levels are less sure, since its starting structures and spins are r²SCAN's, and a hybrid too can misplace such a shell.", "A DX centre isn't ruled out, since the search has missed that deep state of charge −1 in other such donors. Only the nearest neighbours are listed, so longer bonds may be left out.", "A shallow level's depth isn't the hybrid's own, since the model takes its mass and permittivity from the study in r²SCAN.", "The remaining notes are on the crystal's structure and ground state.", "The ground state's two gaps alone don't show whether spin–orbit coupling has inverted the bands.", "Without spin–orbit coupling, a narrow gap in r²SCAN+rVV10 of a compound of Sb, Te, Hg or Tl can be too wide as well as too narrow.", "With spin–orbit coupling a gap in r²SCAN+rVV10 is usually too narrow, unless the bands are inverted, so it needn't be nearer the real one than the gap without."], "caution": "Some of these results are doubtful; see the notes after them.", "structure": {"cell": {"a": 4.284, "c": 30.999}, "sites": [["Sb", "6c", 0, 0, 0.3971], ["Te", "3a", 0, 0, 0], ["Te", "6c", 0, 0, 0.2148]], "relaxed_in": "r²SCAN+rVV10", "starting_structure": "a measured one from the Crystallography Open Database"}, "values": {"host_band_gap_eV": 0.45, "stable_charges": [1, 0], "transition_levels": [{"charges": "+1/0", "above_valence_band_eV": 0.45, "below_conduction_band_eV": 0.0, "kind": "shallow donor"}]}, "ground_state": {"method": "r²SCAN+rVV10", "program": "our DFT code", "energy_above_hull_meV_per_atom": 0, "magnetic_order": "none"}, "notes_on_the_results": {"notes": ["Charges from +1 to −1 were calculated, in a supercell of 50 atoms whose images lie 11.3 Å apart. There, at one mean-value k-point, away from Γ, VASP relaxed eleven defect structures with PBEsol, and then, with r²SCAN+rVV10, the best at each charge that the defect held. A relaxation stops, often at its first step in the second functional, once it is predicted to gain under 4 meV more in the first or 8 meV in the second, and that gain is counted. One that runs out of steps may have up to 50 meV left. The size correction (after Kumagai and Oba) uses a static permittivity of 26 to over 200 by axis, from our DFT code's perturbation theory with r²SCAN. That functional gives this crystal a direct gap of only 0.31 eV, so the permittivity is a rough one, from a coarse k-mesh that avoids the points of high symmetry.", "VASP then relaxed the perfect cell and two of the defect's structures in HSE06, on the same lattice but without dispersion forces. The perfect cell's atoms moved by up to 0.06 Å, which gained 0.09 eV, and the defect's structures were given the same moves beforehand. The valence-band top is the perfect cell's highest level, moved by r²SCAN's step from its k-point to the true top. The gap of 0.45 eV is HSE06's by our DFT code on r²SCAN's structure, plus the 0.01 eV by which relaxing widened it at the cell's k-point. These values leave out spin–orbit coupling, which narrows the ground state's gap by 0.20 eV.", "With r²SCAN+rVV10, VASP also relaxed the states that are stable or nearly so in a larger supercell, of 95 atoms whose images lie 14.9 Å apart, and corrected them likewise. That changed their energies by −0.14 eV at +1. HSE06 wasn't run in that cell, and its energies at those charges are given the same changes.", "As the Fermi level rises through the gap, the defect's charge goes from +1 to 0. (+1/0) is shallow: no deeper state of its electron was found, and a hydrogen-like model with a calculated band mass of 0.27 free-electron masses binds it by under 0.01 eV. No negative state was found to be stable in the gap.", "Counting from the valence-band top, the study from r²SCAN+rVV10's energies, in HSE06's gap of 0.44 eV on r²SCAN's structure, has (+1/0) shallow, under 0.01 eV from the conduction-band bottom by a hydrogen-like model.", "At a charge of +1, it has 6 Te at 2.90 to 2.94 Å, where Sb had 6 Te at 2.98 to 3.15 Å.", "In HSE06 some of the charge is in a band at a charge of 0, so that state is left out.", "The defect's own relaxation in HSE06 gained 0.02 eV at +1.", "These further numbers aren't settled. A state at a charge of 0 isn't counted, since some of the charge is in a band. If it is counted, then by HSE06's own states, at +1 and 0, (+1/0) lies 0.24 eV inside the conduction band. The energy of so spread an electron depends on the cell. At its one k-point, the perfect crystal's lowest empty level lies 0.14 eV above the conduction-band bottom, and the electron gains up to 0.08 eV by exchange with itself.", "The remaining notes are on the crystal's structure and ground state.", "Learned potentials relaxed some other structures of this formula and put them higher, and DFT didn't calculate them, so one may still be lower."]}, "run_times": {"this_property": ["Our DFT code, r²SCAN single point, 2 runs (5 atoms): 3 s (64 k-points) and 5 s (338 k-points) on 4 vCPUs (AMD EPYC 9R45).", "Our DFT code, r²SCAN single point with band energies (5 atoms, 169 k-points, bands at 88 k-points): 3 s on 16 vCPUs (Intel Xeon).", "Our DFT code, r²SCAN single point with band energies, 4 runs (5 atoms): from 3 s (121 k-points, bands at 4 k-points) to 5 s (169 k-points, bands at 23 k-points) on 4 vCPUs, summing to 16 s.", "Our DFT code, HSE06 single point with band energies (5 atoms, 100 k-points, bands at 8 k-points): 64 s on 16 vCPUs (AMD EPYC).", "Our DFT code, r²SCAN DFPT permittivity and Born charges with their ground state (5 atoms, 50 k-points): 73 s on 4 vCPUs (AMD EPYC).", "Our DFT code, r²SCAN DFPT Γ-point phonons with their ground state (5 atoms, 50 k-points): 2.5 min on 4 vCPUs (AMD EPYC).", "pydefect, finite-size charge corrections, 12 runs: 2 to 3 s each on 4 vCPUs (AMD EPYC), summing to 27 s.", "Its runs, timed or not, include those on the perfect crystal, and the semilocal search for the defect's structures."]}}